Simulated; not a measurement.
{"property": "adsorption energy", "adsorbate": "BF3", "adsorbate_name": "boron trifluoride", "adsorbate_formula": "BF3", "surface": "bare TiN(100)", "series": ["Adsorption of compounds of B on bare TiN(100), changing the ligands", "Adsorption of the compounds MF3 on bare TiN(100), changing the central atom M", "Adsorption of BF3 on the metals, nitrides and oxides that meet in selective deposition, changing the surface"], "definition": "The energy of the slab with one adsorbate, less those of the relaxed clean slab and the free adsorbate, so that a negative one means binding. It has no zero-point, thermal or spin–orbit term.", "method": "Plane-wave PAW DFT in our DFT code, with a dipole correction and Gaussian smearing of 0.2 eV, extrapolated to none. r²SCAN+rVV10 relaxed the slabs at a cutoff of 570 eV with a shifted 2×2 mesh, and their energies are single points with a Γ-centred 3×3 mesh. rev-vdW-DF2 and vdW-DF2 each relaxed the lowest structure and its references again, with no search of its own (so a looser form may be lower in it) and with the slab scaled to its own lattice, at 510 eV (570 for vdW-DF2). VASP 6.6.1 repeated the main single points at 600 eV, from two starts of the spins and with a free moment. Its slabs had real-space projectors, and each of their starts began with a rough run in RPBE. The free adsorbate is in a box, at Γ with 0.01 eV of smearing. Our DFT code's cutoffs are the middle of a smooth edge, and its single points have its search for lower electronic states. The slab's runs have no spin.", "slab": "The slab was cut from the bulk crystal, with 4 atomic layers. The lowest 2 are held at the bulk's places. Its cell has 52 Ti and 52 N, and one adsorbate on one side, which is 0.86 per nm².", "search": "The learned potential PET-MAD with D3 and another learned potential proposed poses from 208 starts and 48 further moves. DFT took a few steps in 2 trials, and went on to relax 1. The search was for the whole molecule, and didn't look for its reactions, whose products may lie much lower. Starts were put in contact, so a barrier may lie between the gas and a structure here.", "known_errors": "Against 5 measured energies of small molecules on RuO₂, IrO₂ and TiN, r²SCAN+rVV10 failed our check. It missed them by 0.47 eV on average (41% of their mean), mostly binding too strongly. The other methods' errors in the energies were 31% in rev-vdW-DF2, 17% in vdW-DF2 and 36% in RPBE. None of those adsorbates had B or F. Against the RPA on its own structures, on Cu, Ru, Mo and TiN, r²SCAN+rVV10 bound molecules more strongly by 0.42 eV on average (44%, in 38 cases), and atoms and radicals by 0.45 eV (12%, in 17). rev-vdW-DF2 did so by 21% and 13%. In 70 random cases, two searches that were at least as thorough as this one differed by over 0.05 eV in five (by up to 1.2 eV, or about 50%), and in a sixth only one of them found a minimum with the molecule whole. So a lower structure is missed in a few per cent or more. In 25 cases, 1.3 to 2 times the area moved the energy by 0.02 eV on average (1%), and 0.19 at most. On ten metallic faces two more held layers moved CO's and O's energies by 0.06 eV on average (2%), and by 0.13 at most. ", "adsorption_energy_eV": {"r²SCAN+rVV10": -1.97, "rev-vdW-DF2": -1.64, "vdW-DF2": -1.44, "r²SCAN+rVV10 in VASP": -1.94}, "agreement": "The 3 functionals agree on the sign. They span 0.53 eV, or 27% of r²SCAN+rVV10's value.", "log10_of_the_desorption_rate_per_s": {"about": "Only an estimate, which takes the binding energy for the barrier. Its prefactor of 1e16 per second is assumed, and could be off by two or three powers of ten. Each 0.1 eV of error in the energy is about another, and r²SCAN+rVV10 mostly binds too strongly, so the true rate is probably higher, and may lie outside the range. A reaction may come first.", "150 °C": {"r²SCAN+rVV10": -7, "range_over_the_functionals": [-7, -1]}, "300 °C": {"r²SCAN+rVV10": -1, "range_over_the_functionals": [-1, 3]}}, "in_r²SCAN+rVV10": {"geometry": {"about": "A bond here is a distance within 0.4 Å of the sum of two covalent radii, or 0.3 Å with H.", "binding": "Its B is bonded to 1 N of the surface; 2 of its F are each bonded to 1 Ti of the surface.", "bonds_to_the_surface": {"adsorbate B (which had bonds to 3 F) to surface N (which had bonds to 5 Ti)": {"ang": [1.53], "bond_index_ICOBI": [0.91]}, "adsorbate F (which had bonds to 1 B) to surface Ti (which had 5 N among its neighbours)": {"ang": [2.17, 2.17], "bond_index_ICOBI": [0.2, 0.2]}}, "height_of_its_lowest_B_over_the_outermost_N_and_Ti_ang": 1.69, "its_most_changed_bonds_free_and_adsorbed_ang": {"B–F": [[1.311, 1.451], [1.311, 1.451], [1.311, 1.381]]}, "angles_free_and_adsorbed_deg": {"at its bonded B": [[120.0, 120.0, 120.0], [104.5, 109.4, 109.5]]}, "largest_move_in_the_slab_but_for_H_ang": {"Ti": 0.12}, "shortest_distance_to_its_periodic_images_ang": 8.51}, "parts_of_the_energy_eV": {"straining_the_slab": 0.37, "straining_the_adsorbate": 2.47, "joining_the_two_in_those_shapes": -4.81}, "rVV10's_term_within_the_whole_eV": -0.26, "bader_charges_e": {"net_on_the_adsorbate's_atoms": -0.11, "at_its_closest_bonds_before_and_after": {"adsorbate B (which had bonds to 3 F)": [2.51, 2.46], "surface N (which had bonds to 5 Ti)": [-1.78, -2.02], "adsorbate F (which had bonds to 1 B)": [-0.84, -0.85], "surface Ti (which had 5 N among its neighbours)": [1.84, 1.9]}}, "dipole_of_the_free_adsorbate_debye": 0.0, "work_function_clean_and_covered_eV": [2.78, 3.51], "d_band_centre_of_the_clean_site_from_the_fermi_level_eV": {"Ti": 0.83}, "vibrations": {"about": "Harmonic and unscaled. The slab is fixed but for atoms bonded to the adsorbate (unless 6.5 or more times as heavy as their partner), so some modes are partly the slab's. The zero-point change is with all of it fixed. The adsorbed list has only modes with over 12% of their kinetic energy on the adsorbate. Modes against the surface are rough, and those under 100 cm⁻¹ aren't listed.", "free_per_cm": [1465, 1461, 886, 684, 477, 476], "adsorbed_per_cm": [1111, 910, 900, 766, 575, 559, 548, 416, 415, 357, 319, 303, 269, 183, 144, 103], "change_of_zero_point_energy_on_adsorption_eV": 0.02}, "structure": {"about": "In Å, from the slab's nearest atom, with z along the outward normal.", "cell_ang": [[10.77, 0.0, 0.0], [0.0, 10.77, 0.0], [0.0, 0.0, 23.0]], "adsorbate": ["B 0.23 -0.15 1.50", "F 1.54 0.35 1.85", "F 0.27 -1.56 1.85", "F -0.73 0.49 2.27"], "nearest_atoms_of_the_slab": ["N 0.00 0.00 0.00", "Ti 2.18 0.43 -0.22", "Ti 0.42 -2.18 -0.22", "N -1.67 -2.50 -0.15", "N 1.66 2.50 -0.15", "Ti -0.43 2.15 -0.26", "Ti -2.16 -0.41 -0.26", "N 2.51 -1.67 -0.15", "N -2.49 1.66 -0.14", "N 4.16 0.83 -0.11", "N 0.84 -4.16 -0.11", "Ti 0.01 -0.01 -2.26"]}}, "as_the_other_functionals_relaxed_it": {"rev-vdW-DF2": {"lattice_longer_by_percent": 0.1, "bond_from_its_B_to_N_ang": 1.54}, "vdW-DF2": {"lattice_longer_by_percent": 2.5, "bond_from_its_B_to_N_ang": 1.52}}, "orbital_levels_from_the_vacuum_eV": {"about": "An empty level within 1.2 eV of the vacuum is left out.", "r²SCAN+rVV10": {"free_adsorbate": {"highest_filled": -10.54}}}, "runs_below": "They are those on the slab with its adsorbate, and any that ran out of memory. The references' had like inputs, and are left out with their warnings. The first steps were stopped after six on purpose, which our DFT code can call a failure.", "run_times": ["relaxations with a learned potential, and not DFT (108 atoms): 12 s on one shared H100.", "search for poses with the learned potential PET-MAD-S 1.6.0 and D3 (108 atoms): 1,049 s on 16 vCPUs (AMD EPYC).", "r²SCAN+rVV10 first steps from several poses in our DFT code (108 atoms): 453 s on 8 vCPUs (AMD EPYC).", "r²SCAN+rVV10 forces at displaced structures, for vibrations, in our DFT code (108 atoms): 3,337 s on 8 vCPUs (AMD EPYC).", "run in our DFT code that needed more memory: 636 s on 8 vCPUs (AMD EPYC).", "r²SCAN+rVV10 single point in our DFT code (108 atoms): 585 s on 16 vCPUs (AMD EPYC).", "rev-vdW-DF2 relaxation in our DFT code (108 atoms): 180 s on 8 vCPUs (AMD EPYC).", "rev-vdW-DF2 single point in our DFT code (108 atoms): 179 s on 8 vCPUs (AMD EPYC).", "vdW-DF2 relaxation in our DFT code (108 atoms): 224 s on 8 vCPUs (AMD EPYC).", "vdW-DF2 single point in our DFT code (108 atoms): 196 s on 8 vCPUs (AMD EPYC)."]}